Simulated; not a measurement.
{"formula": "Zr5Rh4Cu", "space_group": "P4/mmm", "property": "relaxed structure and formation energy", "method": {"name": "r²SCAN", "program": "dft", "known_error": "On alloys and other crystals with few anions or none in our tests, it missed measured formation enthalpies by 0.05 eV per atom and volumes by 1.5% on average. Its competing phases and elements may have used any of our builds. Put on one zero, their energies agreed within 0.13 meV per atom in nine of ten, but about one magnetic run in fifty ended in another state."}, "notes": ["A learned potential took the relaxation's first steps, and DFT finished it. No distortion of lower symmetry was looked for, except any that an order of spins or orbitals brings, so the crystal may be unstable against one.", "The hull is built from a list of measured and predicted phases of these elements, in the same method. Most of those were relaxed by a learned potential and then loosely by DFT, which in a few left the potential's cell as it was.", "In our tests the cohesive energies of 22 transition metals missed by 0.4 eV per atom on average, and a compound carries its elements' errors in proportion.", "The states at the Fermi level are averaged over about 0.1 eV.", "A label such as Zr1 counts that element's sites, in the structure's order.", "The formation energy is relative to ω-Zr (lower in r²SCAN than its usual form), fcc Rh and fcc Cu.", "Our list of phases has no other structure of this formula, so none was compared."], "values": {"formation_energy_eV_per_atom": -0.669, "energy_above_hull_meV_per_atom": 67, "cohesive_energy_eV_per_atom": 6.08, "band_gap_eV": 0.0, "states_at_fermi_level_per_eV_per_atom": 0.86, "unenhanced_sommerfeld_coefficient_mJ_per_K2_per_mol_of_atoms": 2.03, "density_g_per_cm3": 8.8, "volume_Å3_per_atom": 17.57, "magnetic_order": "none", "dimensions_of_bonding": 3, "is_polar": false, "nearest_neighbours_Å": {"Zr–Rh": 2.82, "Zr–Cu": 2.83}, "neighbours": {"Zr1": "8 Rh at 2.83 Å and 6 Zr (2 at 3.23 and 4 at 3.31 Å)", "Zr2": "8 Rh (4 at 2.82 and 4 at 2.85 Å) and 6 Zr (1 at 3.21, 1 at 3.23 and 4 at 3.31 Å)", "Zr3": "4 Cu at 2.83 Å, 4 Rh at 2.85 Å and 6 Zr (1 at 3.19, 1 at 3.21 and 4 at 3.31 Å)", "Rh1": "8 Zr (4 at 2.83 and 4 at 2.85 Å) and 6 Rh (1 at 3.19, 1 at 3.21 and 4 at 3.31 Å)", "Rh2": "8 Zr (4 at 2.82 and 4 at 2.85 Å), 5 Rh (1 at 3.21 and 4 at 3.31 Å) and 1 Cu at 3.23 Å", "Cu": "8 Zr at 2.83 Å, 2 Rh at 3.23 Å and 4 Cu at 3.31 Å"}, "lowest_mixture_of_other_formulas": [{"formula": "ZrRh", "space_group": "Pnma", "share_of_atoms": 0.6, "formation_energy_eV_per_atom": -0.871, "structure_is_from": "the Materials Project"}, {"formula": "Zr2RhCu", "space_group": "P2_1/m", "share_of_atoms": 0.4, "formation_energy_eV_per_atom": -0.532, "structure_is_from": "Alexandria"}], "energy_above_that_mixture_meV_per_atom": 67}, "structure": {"cell": {"a": 3.307, "c": 16.072}, "sites": [["Zr", "1a", 0, 0, 0], ["Zr", "2g", 0, 0, 0.2009], ["Zr", "2g", 0, 0, 0.4008], ["Rh", "2h", 0.5, 0.5, 0.0993], ["Rh", "2h", 0.5, 0.5, 0.2992], ["Cu", "1d", 0.5, 0.5, 0.5]], "relaxed_in": "r²SCAN", "before_relaxation": {"source": "a calculated one from the Alexandria database", "space_group": "P4/mmm", "cell": {"a": 3.327, "c": 16.22}, "sites": [["Zr", "1a", 0, 0, 0], ["Zr", "2g", 0, 0, 0.2012], ["Zr", "2g", 0, 0, 0.4009], ["Rh", "2h", 0.5, 0.5, 0.0992], ["Rh", "2h", 0.5, 0.5, 0.2998], ["Cu", "1d", 0.5, 0.5, 0.5]]}}, "notes_on_the_results": {"notes": ["No lower state came from starting with parallel or opposed spins. The first, coarse run had moments, which died in the relaxation."]}, "run_times": {"relaxation_and_ground_state": ["The learned potential PET-MAD, first guess at the structure, which DFT may not use (10 atoms): 12 s on 4 vCPUs (AMD EPYC).", "r²SCAN single point, 16 runs (10 atoms): from 12 s (256 k-points, light settings) to 46 s (256 k-points, spin-polarised, light settings) on 4 vCPUs (Intel Xeon), summing to 7.3 min.", "r²SCAN single point, 4 runs (20 atoms, 128 k-points, spin-polarised, light settings): 13 to 25 s each on 16 vCPUs, summing to 75 s.", "r²SCAN relaxation, 3 runs (10 atoms): from 11 s (484 k-points, 4 steps) to 30 s (256 k-points, spin-polarised, 5 steps) on 16 vCPUs (Intel Xeon), summing to 59 s.", "r²SCAN single point with band energies (10 atoms, 288 k-points, bands at 141 k-points): 15 s on 16 vCPUs (Intel Xeon).", "Together these used 70 vCPU-minutes."]}}